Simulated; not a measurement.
{"formula": "Rb2Au2UTe4", "space_group": "C2/m", "property": "relaxed structure and formation energy", "method": {"name": "r²SCAN+rVV10", "program": "dft", "known_error": "On compounds of Pa to Cm in our tests, with or without rVV10, it missed over 50 measured formation enthalpies by 0.07 to 0.08 eV per atom and 147 volumes by 2.2% on average. Its competing phases and elements may have used any of our builds. Put on one zero, their energies agreed within 0.13 meV per atom in nine of ten, but about one magnetic run in fifty ended in another state."}, "notes": ["A learned potential took the relaxation's first steps, and DFT finished it. No distortion of lower symmetry was looked for, except any that an order of spins or orbitals brings, so the crystal may be unstable against one.", "The values with spin–orbit coupling rest on a further run, with no atom moved and the spins started along c. All the others leave it out. With Pa to Cm we haven't tested the coupling's effect on the formation energy against measurement, and it can differ much between functionals and between programs.", "The hull is built from a list of measured and predicted phases of these elements, in the same method. Most of those were relaxed by a learned potential and then loosely by DFT, which in a few left the potential's cell as it was.", "In our tests the cohesive energies of 22 transition metals missed by 0.4 eV per atom on average, and a compound carries its elements' errors in proportion.", "In our tests the cohesive energies of Th to Cm missed by up to 1 eV per atom.", "The states at the Fermi level are averaged over about 0.1 eV.", "A label such as Te1 counts that element's sites, in the structure's order.", "The formation energy is relative to bcc Rb, fcc Au, α-U and trigonal Te.", "Our list of phases has no other structure of this formula, so none was compared.", "A partly filled 5f shell has several states in r²SCAN, and a calculation can end in one that is up to 0.1 eV per atom above the lowest, with another gap and another ranking of the magnetic orders. In our tests, r²SCAN's volumes for metals with moments on uranium ran from 4% too small to 7% too large.", "The moments on uranium are the spins alone, without the orbital moment, which opposes the spin and is usually as large or larger. The real moments on uranium, and their order, may be quite different, and in many such metals they vanish.", "Uranium has no stable isotope, so this crystal is radioactive.", "r²SCAN+rVV10 can give a metal moments that are too large, or that the real one lacks, and can choose the wrong order."], "caution": "Some of these results are doubtful; see the notes after them.", "structure": {"cell": {"a": 17.645, "b": 4.586, "c": 8.152, "beta": 111.48}, "sites": [["Rb", "4i", 0.1413, 0, 0.5925], ["Au", "4i", 0.3676, 0, 0.7809], ["U", "2a", 0, 0, 0], ["Te", "4i", 0.1939, 0, 0.1506], ["Te", "4i", 0.4829, 0, 0.2434]], "relaxed_in": "r²SCAN+rVV10", "before_relaxation": {"source": "a calculated one from the Alexandria database", "space_group": "C2/m", "cell": {"a": 18.614, "b": 4.627, "c": 8.26, "beta": 113.42}, "sites": [["Rb", "4i", 0.1439, 0, 0.6122], ["Au", "4i", 0.3703, 0, 0.7809], ["U", "2a", 0, 0, 0], ["Te", "4i", 0.1865, 0, 0.1475], ["Te", "4i", 0.4873, 0, 0.2434]]}}, "values": {"formation_energy_eV_per_atom": -0.846, "energy_above_hull_meV_per_atom": 27, "cohesive_energy_eV_per_atom": 3.66, "band_gap_eV": 0.0, "states_at_fermi_level_per_eV_per_atom": 0.27, "unenhanced_sommerfeld_coefficient_mJ_per_K2_per_mol_of_atoms": 0.64, "density_g_per_cm3": 7.1, "volume_Å3_per_atom": 34.1, "magnetic_order": "antiferromagnetic", "kind_of_order_is_decided_in_this_method": true, "net_moment_μB_per_formula_unit": 0.0, "formation_energy_with_spin_orbit_eV_per_atom": -0.84, "band_gap_with_spin_orbit_eV": 0.0, "states_at_fermi_level_with_spin_orbit_per_eV_per_atom": 0.3, "dimensions_of_bonding": 3, "is_polar": false, "nearest_neighbours_Å": {"Au–Te": 2.68, "U–Te": 3.12, "Rb–Te": 3.69}, "neighbours": {"Rb": "8 Te at 3.69 to 4.30 Å and 3 Au (1 at 3.72 and 2 at 3.77 Å)", "Au": "4 Te (2 at 2.68, 1 at 2.72 and 1 at 3.57 Å) and 2 U at 3.29 Å [AuTe₃ trigonal plane]", "U": "6 Te (4 at 3.12 and 2 at 3.18 Å) and 4 Au at 3.29 Å [UTe₆ octahedron, angles 85 to 95°]", "Te1": "2 Au at 2.68 Å (118° apart), 1 U at 3.18 Å and 4 Rb (2 at 3.69, 1 at 4.04 and 1 at 4.30 Å)", "Te2": "2 Au at 2.72 and 3.57 Å, 2 U at 3.12 Å and 4 Rb (2 at 3.74 and 2 at 3.92 Å)"}, "lowest_mixture_of_other_formulas": [{"formula": "RbAuUTe3", "space_group": "Cmcm", "share_of_atoms": 0.667, "formation_energy_eV_per_atom": -0.938, "structure_is_from": "the Materials Project"}, {"formula": "RbAuTe", "space_group": "Pmma", "share_of_atoms": 0.333, "formation_energy_eV_per_atom": -0.741, "structure_is_from": "the Materials Project"}], "energy_above_that_mixture_meV_per_atom": 27}, "notes_on_the_results": {"notes": ["Through its 4 Te, Au shares faces with 2 U, an edge with 1 Au, and corners with 2 Au (Au–Te–Au 118°). Through its 6 Te, U shares faces with 4 Au, and edges with 2 U. That count leaves out Rb.", "It has no gap, as the valence and conduction bands overlap, by at least 0.47 eV. DFT can miss strong correlation in the 5f bands of uranium, so the real states at the Fermi level may be quite different.", "With spin–orbit coupling it has no gap, as the valence and conduction bands overlap by at least 0.41 eV. Without it there is none, as they overlap by at least 0.47 eV. The two overlaps come from different k-points, so a change in them needn't all be the coupling's."]}, "run_times": {"relaxation_and_ground_state": ["The learned potential PET-OMat, first guess at the structure, which DFT may not use (9 atoms): 9 s on 4 vCPUs (AMD EPYC).", "r²SCAN+rVV10 single point (9 atoms, 36 k-points, spin-polarised): 35 s on 4 vCPUs (Intel Xeon).", "r²SCAN+rVV10 single point, 14 runs: from 16 s (9 atoms, 160 k-points, light settings) to 2.8 min (36 atoms, 60 k-points, spin-polarised, light settings) on 16 vCPUs (Intel Xeon), summing to 16 min.", "r²SCAN+rVV10 relaxation, 2 runs (9 atoms, 135 k-points, spin-polarised): 2.1 min (2 steps) and 11 min (14 steps) on 16 vCPUs (Intel Xeon).", "r²SCAN+rVV10 single point with band energies, 2 runs (18 atoms, 216 k-points, spin-polarised): 2.3 min (bands at 44 k-points) and 3.9 min (bands at 131 k-points) on 16 vCPUs (Intel Xeon).", "r²SCAN+rVV10 single point with density of states (18 atoms, 40 k-points, 320-point k-mesh for the density of states, spin-polarised): 89 s on 16 vCPUs (Intel Xeon).", "r²SCAN+rVV10+SOC single point with density of states (18 atoms, 40 k-points, 320-point k-mesh for the density of states): 5.5 min on 16 vCPUs (Intel Xeon).", "r²SCAN+rVV10+SOC single point with band energies (18 atoms, 40 k-points, bands at 13 k-points): 2.8 min on 16 vCPUs (Intel Xeon).", "Together these used 12 vCPU-hours."]}}